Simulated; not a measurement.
{"formula": "PdCuAsO", "space_group": "P4/nmm", "property": "magnetic moments under pressure", "method": {"name": "r²SCAN, from cells of slightly less and more volume with the shape and atoms relaxed, at 0 K", "program": "dft", "known_error": "In our tests of r²SCAN on three strongly magnetic metals, the net moment's fall with pressure was within 12% of the measured one in two of them, but three times too small in YFe₂, and in 29 crystals whose d ln m/d ln V was 1 or more, another meta-GGA found no magnetic order in half, and typically differed by a factor of two in the rest."}, "caution": "The crystal's structure or ground state is in some doubt; see the notes after the results.", "structure": {"origin_choice": 2, "cell": {"a": 3.914, "c": 8.674}, "sites": [["Pd", "2a", 0.75, 0.25, 0], ["Cu", "2c", 0.25, 0.25, 0.4692], ["As", "2c", 0.25, 0.25, 0.1727], ["O", "2b", 0.75, 0.25, 0.5]], "relaxed_in": "r²SCAN", "starting_structure": "a calculated one from the Open Quantum Materials Database"}, "values": {"log_moment_slope_with_log_volume": 2.79, "hydrostatic_bulk_modulus_GPa": 67.3}, "ground_state": {"method": "r²SCAN", "program": "dft", "energy_above_hull_meV_per_atom": 310, "magnetic_order": "antiferromagnetic"}, "notes_on_the_results": {"notes": ["With 2% less and more volume (steps of 0.02 in ln V), and the shape and atoms relaxed, in the same magnetic order, the pressure changes by +1.49 and −1.20 GPa, which is a bulk modulus of 67.3 GPa. Each 1% of volume changes a by 0.14% and c by 0.72%.", "The integral of the spin density's size, which is 0.13 μB per atom, changes by −5.47% when squeezed and by +5.69% when stretched, so d ln m/d ln V is 2.79.", "The remaining notes are on the crystal's structure and ground state.", "Only some starts reach its moments, and DFT often gives such a metal moments that the real one lacks, so this one's may not be real."]}, "run_times": {"this_property": ["r²SCAN relaxation in a fixed cell, 8 runs (16 atoms, 336 k-points, spin-polarised): from 49 s (3 steps) to 83 s (4 steps) on 16 vCPUs (AMD EPYC), summing to 9.0 min."]}}